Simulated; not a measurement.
{"formula": "V2AlC", "space_group": "P6_3/mmc", "property": "dilute substitutional solute", "of": {"solute": "Pt"}, "method": {"name": "r²SCAN supercell, relaxed in a fixed cell and corrected for its strain", "program": "dft", "known_error": "In pure non-magnetic metals, plain r²SCAN missed 22 measured heats of solution by 0.13 eV on average and up to 0.5, 32 changes of volume by 0.6 Å³ and up to 3.8, with transition metals' the worst, and 18 bindings with a vacancy by 0.07 eV and up to 0.2, and all three heats at saturation were 0.3 to 0.7 eV too high; no compound was checked."}, "notes": ["One atom of Pt took the place of one of Al or V or C in a supercell of 96 atoms that repeats every 10.0 Å, and the atoms were relaxed in the fixed cell. Each of three unlike sites was calculated.", "No site between the atoms was calculated. Each relaxation kept its starting symmetry, so a lower form with less would have been missed. Zero-point motion and the entropy of vibrations are left out."], "values": {"replaces": "Al", "heat_of_solution_from_its_element_eV": -1.08, "chemical_potential_of_the_replaced_atom_for_that_heat_from_its_element_eV": -0.67, "heat_of_solution_at_saturation_eV": 0.69, "change_of_volume_Å3_per_solute_atom": 1.1}, "structure": {"cell": {"a": 2.885, "c": 13.116}, "sites": [["V", "4f", "1/3", "2/3", 0.5856], ["Al", "2c", "1/3", "2/3", 0.25], ["C", "2a", 0, 0, 0]], "relaxed_in": "r²SCAN", "starting_structure": "a calculated one from the Materials Project"}, "ground_state": {"method": "r²SCAN", "program": "dft", "energy_above_hull_meV_per_atom": 0, "magnetic_order": "none"}, "notes_on_the_results": {"notes": ["Its heat of solution on Al is −1.08 eV, counted from fcc Pt (space group Fm-3m), so dissolving it gives off heat. That is for the growth of the host that favours the solute most, with a chemical potential, counted from the element at 0 K, of −0.67 eV for Al, in equilibrium with solid V₂C from the Materials Project. It would be 0.75 eV on V and 6.34 eV on C, in the growth that favours each. So those differences aren't site preferences. In a growth in which the host is poorest in Al, the Pt prefers the site of Al to that of V by 2.54 eV. In a growth in which the host is poorest in V, the Pt prefers the site of Al to that of V by 1.32 eV. In a growth in which the host is poorest in C, the Pt prefers the site of Al to that of V by 2.14 eV. At saturation the heat on Al is 0.69 eV, with chemical potentials, counted from the elements at 0 K, of −1.77 eV for Pt and −0.67 eV for Al, in equilibrium with solid V₁₂Al₃C₈ from the Materials Project, solid V₂C from the Materials Project and solid VPt₂Al₄ (structure by analogy). That heat depends on how stable solid VPt₂Al₄ really is, for which only a predicted structure was used. The higher that is, the less dissolves.", "Relaxing moves the nearest atoms: 6 V by 0.04 Å outwards on average; 6 Al by 0.09 Å inwards on average. By the cell's stress and the host's bulk modulus, each atom of Pt would swell the crystal by 1.1 Å³, or 9% of a mean atom's volume. The Pt has next to no moment."]}, "run_times": {"this_property": ["Choice of a supercell: 2 s on 16 vCPUs (Intel Xeon).", "r²SCAN single point, 3 runs (8 atoms, 2,160 k-points): 7 to 13 s each on 4 vCPUs, summing to 32 s.", "r²SCAN single point, 6 runs (96 atoms): from 71 s (18 k-points, spin-polarised) to 3.0 min (180 k-points) on 16 vCPUs (AMD EPYC), summing to 11 min.", "r²SCAN relaxation in a fixed cell, 6 runs (96 atoms, 18 k-points): from 39 s to 92 s (both of those: 4 steps) on 16 vCPUs (AMD EPYC), summing to 6.9 min.", "Together these used 4.8 vCPU-hours.", "Its runs, timed or not, include those on the perfect crystal, but not any shared ones behind its elements' energies and its competing phases."]}}